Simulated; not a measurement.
{"formula": "Th6Sb3AsP2", "space_group": "C2/m", "property": "relaxed structure and formation energy", "method": {"name": "r²SCAN+rVV10", "program": "our DFT code"}, "notes": ["A learned potential took the relaxation's first steps, and DFT finished it. No distortion of lower symmetry was looked for, except any that an order of spins or orbitals brings, so the crystal may be unstable against one.", "The values with spin–orbit coupling rest on a further run, with no atom moved. All the others leave it out. In our tests on ThN and ThTe, the coupling raised the formation energy by 0.01 eV per atom in our DFT code, but by 0.06 and 0.03 in VASP.", "The hull is built from a list of measured and predicted phases of these elements, in the same method. Most of those were relaxed by a learned potential and then loosely by DFT, which in a few left the potential's cell as it was.", "In our tests the cohesive energies of Th to Cm missed by up to 1 eV per atom.", "The states at the Fermi level are averaged over about 0.1 eV.", "A label such as Th1 counts that element's sites, in the structure's order.", "Our list of phases has no other structure of this formula, so none was compared.", "Thorium has no stable isotope, so this crystal is radioactive."], "values": {"formation_energy_eV_per_atom": -1.399, "energy_above_hull_meV_per_atom": 0, "cohesive_energy_eV_per_atom": 6.12, "band_gap_eV": 0.0, "states_at_fermi_level_per_eV_per_atom": 0.39, "unenhanced_sommerfeld_coefficient_mJ_per_K2_per_mol_of_atoms": 0.91, "density_g_per_cm3": 9.13, "volume_Å3_per_atom": 28.71, "magnetic_order": "none", "formation_energy_with_spin_orbit_eV_per_atom": -1.401, "band_gap_with_spin_orbit_eV": 0.0, "states_at_fermi_level_with_spin_orbit_per_eV_per_atom": 0.38, "dimensions_of_bonding": 3, "is_polar": false, "nearest_neighbours_Å": {"Th–P": 2.91, "Th–As": 2.98, "Th–Sb": 3.16}, "neighbours": {"Th1": "2 P at 2.91 Å, 1 As at 2.98 Å, 3 Sb (1 at 3.16 and 2 at 3.21 Å) and 1 Th at 3.91 Å", "Th2": "2 P at 2.91 and 2.92 Å, 1 As at 2.99 Å, 3 Sb (1 at 3.18 and 2 at 3.22 Å) and 3 Th (1 at 3.94, 1 at 4.03 and 1 at 4.05 Å)", "Sb1": "6 Th (2 at 3.16 and 4 at 3.22 Å) [octahedron, angles 83 to 97°]", "Sb2": "6 Th (2 at 3.18, 2 at 3.21 and 2 at 3.22 Å) [octahedron, angles 83 to 98°]", "As": "6 Th (2 at 2.98 and 4 at 2.99 Å) [AsTh₆ octahedron, angles 85 to 95°]", "P": "6 Th (4 at 2.91 and 2 at 2.92 Å) [PTh₆ octahedron, angles 84 to 94°]"}, "lowest_mixture_of_other_formulas": [{"formula": "Th2SbP", "space_group": "R-3m", "share_of_atoms": 0.667, "formation_energy_eV_per_atom": -1.423, "structure_is_from": "Alexandria"}, {"formula": "Th2SbAs", "space_group": "R-3m", "share_of_atoms": 0.333, "formation_energy_eV_per_atom": -1.347, "structure_is_from": "Alexandria"}], "energy_above_that_mixture_meV_per_atom": -1}, "structure": {"cell": {"a": 7.443, "b": 12.895, "c": 7.596, "beta": 109.06}, "sites": [["Th", "4i", 0.2312, 0, 0.717], ["Th", "8j", 0.2437, 0.3295, 0.7196], ["Sb", "2a", 0, 0, 0], ["Sb", "4g", 0, 0.3362, 0], ["As", "2d", 0, 0.5, 0.5], ["P", "4h", 0, 0.1672, 0.5]], "relaxed_in": "r²SCAN+rVV10", "before_relaxation": {"source": "a calculated one from the Alexandria database", "space_group": "C2/m", "cell": {"a": 7.456, "b": 12.922, "c": 7.627, "beta": 109.03}, "sites": [["Th", "4i", 0.2301, 0, 0.716], ["Th", "8j", 0.244, 0.3292, 0.719], ["Sb", "2a", 0, 0, 0], ["Sb", "4g", 0, 0.3365, 0], ["As", "2d", 0, 0.5, 0.5], ["P", "4h", 0, 0.1674, 0.5]]}}, "notes_on_the_results": {"notes": ["Through its 1 As and 2 P, each Th shares edges with 3 Th, and corners with 9 Th (Th–P/As–Th 94 to 180°). That count leaves out Sb.", "The formation energy is relative to fcc Th, rhombohedral Sb, grey As and black P (measured enthalpies usually start from red P or else from white P, which lies higher).", "No lower state came from starting with parallel spins."], "on_the_method": {"known_error": "On compounds with a large volume per atom in our tests, it missed measured formation enthalpies by 0.06 eV per atom and volumes by 1.7% on average. Its competing phases and elements may have used any of our builds. Put on one zero, their energies agreed within 0.13 meV per atom in nine of ten, but about one magnetic run in fifty ended in another state."}}, "run_times": {"relaxation_and_ground_state": ["The learned potential PET-MAD, first guess at the structure, which DFT may not use (12 atoms): 14 s on 4 vCPUs (AMD EPYC).", "Our DFT code, r²SCAN+rVV10 single point (12 atoms, 3×3×3 k-mesh, spin-polarised): 23 s on 4 vCPUs (Intel Xeon).", "Our DFT code, r²SCAN+rVV10 single point, 4 runs (12 atoms): from 5 s (96 k-points, light settings) to 26 s (294 k-points) on 16 vCPUs, summing to 67 s.", "Our DFT code, r²SCAN+rVV10 relaxation (12 atoms, 5×5×5 k-mesh, 4 steps): 24 s on 16 vCPUs (Intel Xeon).", "Our DFT code, r²SCAN+rVV10 single point with band energies (12 atoms, 135 k-points, bands at 211 k-points): 25 s on 16 vCPUs (Intel Xeon).", "Our DFT code, r²SCAN+rVV10 single point with density of states (12 atoms, 4×4×4 k-mesh, 8×8×8 k-mesh for the density of states): 8 s on 16 vCPUs (AMD EPYC).", "Our DFT code, r²SCAN+rVV10+SOC single point with density of states (12 atoms, 4×4×4 k-mesh, 8×8×8 k-mesh for the density of states): 65 s on 16 vCPUs (Intel Xeon).", "Together these used 53 vCPU-minutes."]}}